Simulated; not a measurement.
{"material": "amorphous Ge₁₈In₁₆Se₃₇S₂₉", "nominal_atomic_percent": {"Ge": 18.0, "In": 16.0, "S": 29.0, "Se": 37.0}, "how_its_cells_were_made": "A learned potential (a NEP) cooled 6 melts of about 100 atoms (starting temperature 1200 K) at 0.7 K/ps, under 0.3 GPa, and another, PET-MAD, annealed them. VASP, in r²SCAN+rVV10 without spin, then relaxed each glass's atoms and volume at 0 K. The melts were cooled under a load, which was chosen to bring six trial glasses near their measured densities. So fast a quench leaves more disorder than a real glass has, and the composition may really crystallise or unmix.", "cell": "Number 6 of 6. One cell's values scatter about the glass's.", "atoms_in_the_cell": {"Ge": 18, "In": 16, "S": 29, "Se": 37}, "structure": {"method": "A learned potential's quench, last relaxed in r²SCAN+rVV10 by our DFT code.", "cubic_cell_side_angstrom": 13.984, "positions_angstrom": {"Ge": [[10.72, 0.81, 8.65], [9.09, 10.04, 5.44], [13.83, 6.65, 5.62], [3.29, 8.88, 2.12], [10.76, 1.27, 3.48], [6.12, 1.82, 10.37], [1.37, 11.81, 1.47], [5.94, 5.17, 6.37], [6.62, 7.95, 0.64], [13.6, 12.52, 8.72], [4.31, 4.82, 10.03], [2.97, 8.36, 9.72], [2.32, 1.86, 1.53], [8.54, 8.95, 12.16], [9.48, 9.4, 8.94], [10.99, 2.03, 11.31], [13.88, 7.95, 1.09], [7.74, 7.06, 4.02]], "In": [[3.08, 11.54, 8.44], [5.69, 0.04, 13.78], [13.55, 3.99, 13.9], [11.92, 0.38, 0.64], [0.84, 11.83, 11.64], [13.27, 9.16, 8.33], [4.66, 12.41, 3.76], [6.22, 9.87, 7.66], [1.13, 5.85, 11.44], [3.62, 2.24, 4.72], [13.53, 3.17, 4.54], [8.7, 1.75, 0.13], [1.77, 4.41, 7.13], [11.86, 7.68, 11.91], [8.65, 12.63, 2.43], [5.29, 13.86, 7.32]], "S": [[0.97, 7.46, 9.29], [4.59, 7.28, 1.19], [0.63, 11.06, 7.37], [9.5, 3.26, 12.31], [6.95, 10.6, 5.41], [7.75, 8.15, 8.52], [7.04, 0.27, 11.64], [7.87, 8.56, 2.38], [7.9, 6.9, 11.47], [5.37, 3.61, 11.57], [13.89, 12.36, 13.88], [3.28, 12.76, 6.31], [10.48, 13.91, 10.68], [11.52, 2.81, 9.28], [9.01, 10.61, 10.74], [12.18, 13.61, 2.97], [6.74, 9.7, 13.25], [3.36, 13.45, 13.13], [4.33, 3.69, 6.6], [12.91, 8.57, 5.88], [10.73, 2.58, 1.59], [12.76, 11.1, 10.28], [10.14, 10.78, 7.36], [1.61, 7.37, 2.35], [11.33, 2.41, 5.26], [2.2, 4.12, 9.61], [13.16, 4.98, 6.92], [4.38, 1.3, 9.13], [3.55, 3.36, 2.57]], "Se": [[8.56, 0.77, 3.88], [1.34, 1.99, 6.02], [7.65, 6.08, 13.52], [3.02, 10.49, 0.41], [9.61, 13.22, 13.97], [3.92, 6.88, 11.33], [2.01, 4.64, 13.54], [11.22, 7.75, 9.32], [3.75, 8.88, 7.57], [12.35, 6.02, 1.41], [3.0, 10.44, 10.92], [5.89, 5.89, 8.63], [3.61, 10.02, 4.16], [6.22, 12.03, 1.64], [7.84, 2.79, 8.96], [5.7, 0.67, 4.82], [6.37, 2.21, 0.97], [8.07, 4.77, 3.48], [0.03, 2.35, 2.0], [0.34, 8.34, 12.75], [9.55, 7.7, 5.37], [8.0, 4.14, 5.76], [12.47, 5.55, 3.78], [2.67, 1.61, 13.17], [0.29, 10.64, 3.25], [2.36, 13.67, 2.72], [12.23, 13.69, 7.2], [12.52, 5.16, 11.63], [1.35, 13.69, 9.83], [2.13, 6.32, 5.42], [10.31, 11.22, 3.86], [5.81, 11.98, 9.06], [10.37, 8.8, 13.62], [12.54, 9.67, 2.05], [8.58, 1.07, 7.56], [13.01, 1.64, 12.56], [5.58, 7.1, 5.05]]}}, "density": {"method": "The volume that VASP's r²SCAN+rVV10 gave after the learned potential's quench.", "known_error": "It was about 4% under the measured density in 32 chalcogenide glasses and films.", "g_per_cm3": 4.25}, "thermal_conductivity": {"method": "Calculated by the harmonic theory of Allen and Feldman, in r²SCAN+rVV10 without spin, by our plane-wave PAW DFT code. That relaxed the cell's atoms again at its volume, to 0.003 eV/Å, and found its force constants by perturbation theory, at 300 eV and Γ. They were interpolated to 4×4×4 wavevectors, with the long-ranged forces of the Born charges. A mode's diffusivity sums its couplings to the others by the heat flux, and we gave that sum's delta function a Gaussian's standard deviation of 0.49 meV, which is four spacings of the lower half of the modes. The modes have Bose–Einstein statistics, and the structure is frozen at every temperature. Anharmonicity, the long free paths of sound waves, any electrons' heat and a film's interfaces are left out.", "known_error": "It usually reads low, and it failed its check on changes. For about 35 chalcogenide glasses and films at room temperature, it gave a median of about 0.75 of the measured value, and 0.6 to 1.15 for eight in ten. Most bulk selenides read about 0.7, as did Ge₂Sb₂Te₅, the best-measured film, while one laboratory's films and two Te-rich glasses mostly read high. It followed the changes among bulk Ge–Ga–Se glasses, but among like tellurides it did worse than assuming none. Other temperatures are unchecked, and many such glasses soften or crystallise below 600 K.", "at_300_k_w_per_m_k": 0.174, "along_x_y_and_z_at_300_k_w_per_m_k": [0.184, 0.152, 0.185], "by_temperature_w_per_m_k": {"100 K": 0.149, "150 K": 0.162, "200 K": 0.168, "250 K": 0.172, "300 K": 0.174, "400 K": 0.176, "500 K": 0.177, "600 K": 0.177}}, "dielectric_response": {"method": "Perturbation theory in r²SCAN+rVV10 by our DFT code, on one shifted k-point, with the ions' part from the harmonic modes at Γ. One soft mode can dominate that part in a cell.", "known_error": "These weren't checked against measurements, and defect levels in a quenched cell's gap can inflate them. In 99 chalcogenide cells the electronic constant was a median 6% above that of a method in VASP, and the static one 9%.", "electronic_dielectric_constant": 6.44, "static_dielectric_constant": 12.2, "mean_born_charges_e": {"Ge": 2.65, "In": 2.97, "S": -1.74, "Se": -1.21}}, "run_times": ["r²SCAN+rVV10 relaxation, perturbation theory with a field and Allen–Feldman sums in our DFT code (100 atoms): 831 s on 16 vCPUs (AMD EPYC)."]}